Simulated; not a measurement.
{"formula": "Y2Ni4Ge3Sb", "space_group": "P-4m2", "property": "Bader charges", "method": {"name": "r²SCAN, with Bader's analysis of the density", "program": "our DFT code", "known_error": "In our tests on over 100 crystals, our DFT code's and VASP's mean charges of an element differed by 0.01 e in the median, and by about 0.3 e at most, in perchlorates, where our DFT code's match a calculation with all the electrons."}, "notes": ["Sites are numbered by element in the order of the structure's list, and are given only where an element's atoms differ by 0.05 e or more.", "A Bader charge is not an oxidation state: in a salt it's usually smaller, and in an alloy it also counts how the atoms share the space.", "Our own script averages the atoms' charges, and gives any maximum of the density on a bond between two like atoms of a non-metal or metalloid to those atoms.", "Electrons between the atoms, as in an electride, count as an atom's unless the density has a maximum there.", "The values leave out spin–orbit coupling."], "values": {"mean_charges_e": {"Y": 1.75, "Ni": -0.52, "Ge": -0.43, "Sb": -0.12}, "charges_of_unlike_sites_e": {"Ni1": -0.43, "Ni2": -0.42, "Ni3": -0.61, "Ge1": -0.24, "Ge2": -0.53}, "mean_basin_volumes_Å3": {"Y": 15.4, "Ni": 14.8, "Ge": 18.3, "Sb": 21.4}}, "structure": {"cell": {"a": 4.127, "c": 9.763}, "sites": [["Y", "2g", 0, 0.5, 0.2331], ["Ni", "1a", 0, 0, 0], ["Ni", "1b", 0.5, 0.5, 0], ["Ni", "2g", 0, 0.5, 0.6375], ["Ge", "1c", 0.5, 0.5, 0.5], ["Ge", "2g", 0, 0.5, 0.8765], ["Sb", "1d", 0, 0, 0.5]], "relaxed_in": "r²SCAN", "starting_structure": "a calculated one from the Alexandria database"}, "ground_state": {"method": "r²SCAN", "program": "our DFT code", "energy_above_hull_meV_per_atom": 76, "magnetic_order": "none"}, "run_times": {"this_property": ["Our DFT code, r²SCAN single point with Bader charges (10 atoms, 576 k-points): 48 s on 4 vCPUs (AMD EPYC)."]}}